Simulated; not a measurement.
{"formula": "MgZnPdO4", "space_group": "Imma", "property": "refractive index and optical absorption", "method": {"name": "r²SCAN by independent particles, moved to HSE06's gap, without excitons, local fields, phonons or spin–orbit coupling", "program": "dft", "known_error": "In our tests on 54 crystals with direct gaps over 1.2 eV, it missed the refractive index measured below the gap by 3% on average, while Abbe numbers were about a quarter too high, and absorption near the edge was often only half the measured."}, "notes": ["The onsets share the error of HSE06's gap. We have no test on such crystals, and in our tests on nine compounds of Pd, Pt or Ir without moments, none an oxide, fluoride or chloride, HSE06 missed the measured gap by 0.3 eV on average, either way.", "Coordinates of k are in the reciprocal axes of the conventional cell.", "The remaining notes are on the crystal's structure and ground state.", "The gap of an oxide of Zn, Cd, In or tetravalent Sn in r²SCAN is often half the real one."], "caution": "Some of these results are doubtful; see the notes after them.", "structure": {"cell": {"a": 5.909, "b": 6.044, "c": 8.466}, "sites": [["Mg", "4c", 0.25, 0.25, 0.25], ["Zn", "4e", 0, 0.25, 0.6468], ["Pd", "4a", 0, 0, 0], ["O", "8h", 0, 0.0209, 0.2368], ["O", "8i", 0.2274, 0.25, 0.0026]], "relaxed_in": "r²SCAN", "starting_structure": "a calculated one from the Alexandria database"}, "values": {"refractive_index_at_long_wavelengths": 2.34, "electronic_permittivity": 5.45, "refractive_index_at_589_nm": 2.48, "refractive_index_at_589_nm_by_polarisation": {"along a": 2.41, "along b": 2.53, "along c": 2.51}, "birefringence_at_long_wavelengths": 0.123, "birefringence_at_589_nm": 0.118, "abbe_number": null, "onset_of_direct_absorption_at_1_per_μm_eV": 2.96, "onset_above_band_gap_eV": 0.56, "onset_of_direct_absorption_at_10_per_μm_eV": 3.48, "direct_absorption_at_589_nm_per_μm": 0, "efficiency_of_an_ideal_solar_cell_0.5_μm_thick_by_direct_absorption_percent": 4.3}, "ground_state": {"method": "r²SCAN", "program": "dft", "energy_above_hull_meV_per_atom": 0, "magnetic_order": "none"}, "notes_on_the_results": {"notes": ["Every transition is moved up by 1.34 eV, which makes the least direct gap 2.40 eV, as in HSE06. That is also its band gap.", "The transition across r²SCAN's least direct gap, at the zone-boundary point k = (0, 0, 1), is forbidden or nearly so: its Kane energy 2|p|²/m is under 0.01 eV. The first transition at that point whose mean Kane energy is 1 eV or more lies 1.78 eV higher.", "Direct absorption that is under 1 per μm, but can still matter in a thick piece, begins at the least direct gap of 2.40 eV.", "Some polarisation reaches 1 per μm at 2.89 eV, and at 3.04 eV all of them do, a spread of 0.16 eV. By axis, it is first reached at 2.89 eV along a, 3.04 eV along b and 2.96 eV along c.", "Up to 9 eV, the mean ε₂, smoothed, has peaks of 8.3 at 4.8 eV and 9.3 at 6.0 eV.", "The mean index rises by 0.1345 from 656 to 486 nm, for an Abbe number of 11.0, which doesn't count, since the crystal absorbs at or near those wavelengths.", "Sunlight (AM1.5G) offers 7.5 mA/cm² above the band gap of 2.40 eV, of which a film 500 nm thick on a mirror, with no reflection at its front, absorbs 2.2. With only the radiative loss of a perfect absorber with that gap, a film's efficiency would be 4.3%. That is as uncertain as the absorption near the edge.", "The shift exceeds the gap that it corrects, so the strength of the absorption near the edge is uncertain."]}, "run_times": {"this_property": ["HSE06 single point with band energies (14 atoms, 5×5×5 k-mesh, bands at 5 k-points): 33 s on 16 vCPUs (AMD EPYC).", "r²SCAN single point with independent-particle optics, 2 runs (14 atoms, 5×5×5 k-mesh): 13 s (1 k-point for the optics, 28 empty bands) and 2.6 min (47 empty bands) on 4 vCPUs (AMD EPYC).", "Together these used 20 vCPU-minutes."]}}